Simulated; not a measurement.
{"formula": "GaN", "crystal": "GaN", "space_group": "P6_3mc", "property": "how much a point defect lowers the lattice thermal conductivity", "of": {"defect": "Sn on Ga's site", "site": "2b (0.3333, 0.6667, 0)", "charge": 1, "unpaired_electrons": 0, "guest's_distance_from_that_site_in_r²SCAN_Å": 0.01, "masses_amu": {"Sn": 118.7, "Ga": 69.7}, "1e20_per_cm3_as_percent_of_the_atoms": 0.11}, "series": ["Defects on Ga's site in GaN, at a charge of +1, as scatterers of heat", "Sn on Ga's site in GaN, at each charge, as a scatterer of heat", "Sn on Ga's site in different crystals, at a charge of +1, as a scatterer of heat"], "method": {"programs": "VASP 6.6.1 for the forces, phono3py 4.13 for three-phonon scattering and the Boltzmann equation, FourPhonon 1.3 for four-phonon scattering, and our own scripts for the sum over the three lowest branches, isotope scattering (by Tamura's formula), relaxations, force constants and T-matrix", "steps": ["The defect's spin and starting structure were taken from a separate search of ours in VASP, among several structures. By that search's energies in r²SCAN, set against HSE06's band edges, this is its stable charge for Fermi levels from 0 to 3.19 eV above the valence-band top, in a gap of 3.21 eV.", "It was relaxed in r²SCAN in supercells of 72 and 192 sites, and from r²SCAN's structure in HSE06 and in PBEsol in 72, each at that method's own lattice constants, in a uniform background charge. Since one k-point can distort a defect in the small supercell, r²SCAN relaxed it there with 3 symmetric ones, and the force that one alone then leaves was taken out of the other two methods' relaxations. Its distances and stretching constants are given for the large supercell in r²SCAN, and for the small one in the other two.", "In each of those, force constants were calculated for the guest and its first neighbours, and for any far-moved or spin-bearing atoms and their neighbours, by moves of ±0.02 Å, with symmetry used for equivalent atoms. In r²SCAN's small supercell that was done for the nearest 18 atoms, out to about the second neighbours, and every method takes the outer ones' part from there. HSE06 and PBEsol take the change from the small supercell to the large one from r²SCAN. Further out, to about 9 Å, the change in the force constants comes from the defect's strain and the pure crystal's third-order constants.", "Each phonon's rate of scattering is the T-matrix's, which holds to all orders for one defect in an endless crystal (after Mingo and others, 2010). It's averaged over the defect's orientations, multiplied by the concentration, and added to the phonon's other rates. A rate that is given for a frequency is a weighted mean over the phonons within about 12% of it, each scaled to it as the fourth power (or within about 20% and as the square, for the pure crystal's). So near a sharp resonance it can be far from the rate at that very frequency. Mass and bonds interfere, so their separate parts don't add up to the whole. A resonance here is a frequency at which one scattering channel's phase shift rises through an odd multiple of π/2, where that channel scatters as strongly as it can. It may be sharp or very broad, and is counted only if the shift goes on by at least 0.1π before it falls back. The shifts are found with the crystal's spectrum smoothed over about 0.2% of its highest frequency, so a resonance that needs a sharper feature of that spectrum, such as a flat band's edge, isn't counted. In 200 tests on coarser grids of frequencies and wavevectors, 96% gave the same result within 3%. In the others the lowest resonance moved by up to 60%, or was found on only one grid.", "The pure crystal was relaxed in each method, at 0 K and with no thermal expansion. HSE06's was relaxed in r²SCAN with the hybrid's change in the forces and stress added, as found in a supercell of 72 atoms.", "Its harmonic force constants come from moving each atom by ±0.02 Å, in r²SCAN in a supercell of 192 atoms. HSE06's and PBEsol's are those, plus the method's own difference from r²SCAN in 72 atoms. Each supercell has one k-point, away from Γ, and a cutoff of 420 eV. The dipoles' long-range part has VASP's Born charges in PBEsol, and the electronic permittivity in r²SCAN from our DFT code. It's multiplied by 1.05 in HSE06 and 0.91 in PBEsol, as fitted to their distant force constants.", "Its third- and fourth-order constants were fitted to the forces in small, randomly shaken supercells, in r²SCAN and in PBEsol. HSE06 has no fit of its own. It takes r²SCAN's, with the third order multiplied by 0.99, the ratio of the two methods' cubic forces in one shaken supercell.", "The conductivity is the lattice's alone, with three-phonon, four-phonon and natural isotope scattering, and is a mean over directions unless one is named. Relaxation times were summed over a mesh of 10,935 wavevectors, except in the three lowest branches, which our own script summed over 6,000 distinct ones that crowd towards Γ. There the three- and four-phonon rates are interpolated, with the three-phonon ones near Γ calculated on meshes two and four times as fine. For longer waves than were calculated, both are taken to fall as the square of the frequency. What the full solution of the Boltzmann equation adds to the relaxation times' result was taken from a mesh of 2,025 wavevectors, and the tunnelling between branches was added."], "known_error": "This method missed our pass mark against measurements at 300 K. For 11 impurities that give few free carriers, r²SCAN's added thermal resistivity is typically off by a factor of 1.6, either way, where the mark was 1.5. The worst three are off by 2.5 to 3, and the conductivity itself typically by 22%. Of 21 pairs of their samples that differ clearly, 15 are in the right order. A twelfth impurity gave no result. It's much worse for dopants that give free carriers. For five in Si, 3C-SiC and GaN, the measured added resistivity is typically four times r²SCAN's, and can be far more, probably because the carriers' own scattering is left out. So these values aren't those of a crystal with that many free carriers. The change in the force constants is cut off beyond the nearest atoms, in every method alike. Against r²SCAN's own forces for a frozen sound wave, on ten dopants, that put the bonds' part of the scattering off by about 10% in the middle of the acoustic band, and by a typical factor of 1.5 (2.7 at worst) at the lowest frequencies tested, either way. Against published calculations of 12 defects, r²SCAN's added resistivity is within 40% for nine. For three shallow dopants it's about two to four times smaller than theirs, which we haven't explained."}, "results": {"r²SCAN": {"mean_conductivity_at_300_K_without_free_carriers_W_per_m_K": {"pure": 236, "1e17 per cm³": 236, "1e18 per cm³": 235, "1e19 per cm³": 221, "1e20 per cm³": 157, "1e21 per cm³": 66.2}, "defects_per_cm3_that_lower_it_by": {"a tenth": 1.7e+19, "half": 2.4e+20}, "with_1e20_defects_per_cm3": {"fall_at_300_K_percent": 34, "added_thermal_resistivity_at_300_K_m_K_per_kW": 2.2, "conductivity_at_300_K_with_part_of_the_scattering_W_per_m_K": {"the change of mass alone": 163, "the change of the bonds alone": 204}, "other_conductivities_W_per_m_K": {"across c, at 300 K": {"pure": 234, "with_defects": 155}, "along c, at 300 K": {"pure": 241, "with_defects": 159}, "at 200 K": {"pure": 388, "with_defects": 231}, "at 400 K": {"pure": 169, "with_defects": 120}, "at 600 K": {"pure": 106, "with_defects": 82.7}, "with boundaries that limit free paths to 20 nm, at 300 K": {"pure": 21.3, "with_defects": 18.3}, "with boundaries that limit free paths to 100 nm, at 300 K": {"pure": 61.5, "with_defects": 44.9}, "with boundaries that limit free paths to 1000 nm, at 300 K": {"pure": 147, "with_defects": 93.4}}, "below_which_half_of_the_heat_is_carried_by_relaxation_times_at_300_K": {"frequency_THz": {"pure": 3.5}, "free_path_nm": {"pure": 350}}, "mean_scattering_rates_of_phonons_at_300_K_per_ns": {"1 THz": {"by_the_defects": 0.031, "by_their_mass_alone": 0.024, "by_their_bonds_alone": 0.0052, "in_the_pure_crystal": 1.3}, "1.5 THz": {"by_the_defects": 0.19, "by_their_mass_alone": 0.13, "by_their_bonds_alone": 0.033, "in_the_pure_crystal": 2.2}, "2 THz": {"by_the_defects": 0.75, "by_their_mass_alone": 0.5, "by_their_bonds_alone": 0.12, "in_the_pure_crystal": 3.9}, "3 THz": {"by_the_defects": 8.7, "by_their_mass_alone": 4.8, "by_their_bonds_alone": 0.84, "in_the_pure_crystal": 12}, "4 THz": {"by_the_defects": 68, "by_their_mass_alone": 39, "by_their_bonds_alone": 7.2, "in_the_pure_crystal": 30}, "6 THz": {"by_the_defects": 24, "by_their_mass_alone": 21, "by_their_bonds_alone": 9.8, "in_the_pure_crystal": 27}}}, "lowest_resonance": {"frequency_THz": 4.1}, "the_guest's_neighbours": [{"to": "3 N", "distance_Å": 2.04, "stretching_constant_eV_per_Å2": 12.8}, {"to": "1 N", "distance_Å": 2.06, "stretching_constant_eV_per_Å2": 11.9}], "Ga's_neighbours_in_the_pure_crystal": [{"to": "4 N", "distance_Å": 1.95, "stretching_constant_eV_per_Å2": 8.2}], "principal_stiffnesses_against_moving_that_atom_alone_eV_per_Å2": {"Sn": [24.4, 26.3, 26.3], "Ga in the pure crystal": [18.7, 19.2, 19.2]}}, "HSE06": {"mean_conductivity_at_300_K_without_free_carriers_W_per_m_K": {"pure": 234, "1e17 per cm³": 234, "1e18 per cm³": 233, "1e19 per cm³": 221, "1e20 per cm³": 158, "1e21 per cm³": 69.2}, "defects_per_cm3_that_lower_it_by": {"a tenth": 1.8e+19, "half": 2.7e+20}, "with_1e20_defects_per_cm3": {"fall_at_300_K_percent": 32, "added_thermal_resistivity_at_300_K_m_K_per_kW": 2.0, "conductivity_at_300_K_with_part_of_the_scattering_W_per_m_K": {"the change of mass alone": 164, "the change of the bonds alone": 204}, "other_conductivities_W_per_m_K": {"across c, at 300 K": {"pure": 235, "with_defects": 159}, "along c, at 300 K": {"pure": 234, "with_defects": 158}, "at 200 K": {"pure": 390, "with_defects": 237}, "at 400 K": {"pure": 167, "with_defects": 121}, "at 600 K": {"pure": 104, "with_defects": 82.2}, "with boundaries that limit free paths to 20 nm, at 300 K": {"pure": 21.5, "with_defects": 18.4}, "with boundaries that limit free paths to 100 nm, at 300 K": {"pure": 60.9, "with_defects": 44.7}, "with boundaries that limit free paths to 1000 nm, at 300 K": {"pure": 144, "with_defects": 92.3}}, "below_which_half_of_the_heat_is_carried_by_relaxation_times_at_300_K": {"frequency_THz": {"pure": 3.4}, "free_path_nm": {"pure": 370}}, "mean_scattering_rates_of_phonons_at_300_K_per_ns": {"1 THz": {"by_the_defects": 0.028, "by_their_mass_alone": 0.023, "by_their_bonds_alone": 0.0046, "in_the_pure_crystal": 1.2}, "1.5 THz": {"by_the_defects": 0.17, "by_their_mass_alone": 0.13, "by_their_bonds_alone": 0.029, "in_the_pure_crystal": 2.1}, "2 THz": {"by_the_defects": 0.67, "by_their_mass_alone": 0.48, "by_their_bonds_alone": 0.11, "in_the_pure_crystal": 3.9}, "3 THz": {"by_the_defects": 7.3, "by_their_mass_alone": 4.4, "by_their_bonds_alone": 0.72, "in_the_pure_crystal": 12}, "4 THz": {"by_the_defects": 64, "by_their_mass_alone": 37, "by_their_bonds_alone": 5.5, "in_the_pure_crystal": 30}, "6 THz": {"by_the_defects": 25, "by_their_mass_alone": 22, "by_their_bonds_alone": 10, "in_the_pure_crystal": 29}}}, "lowest_resonance": {"frequency_THz": 4.2}, "the_guest's_neighbours": [{"to": "3 N", "distance_Å": 2.03, "stretching_constant_eV_per_Å2": 13.3}, {"to": "1 N", "distance_Å": 2.05, "stretching_constant_eV_per_Å2": 12.2}], "Ga's_neighbours_in_the_pure_crystal": [{"to": "3 N", "distance_Å": 1.94, "stretching_constant_eV_per_Å2": 8.1}, {"to": "1 N", "distance_Å": 1.95, "stretching_constant_eV_per_Å2": 7.6}], "principal_stiffnesses_against_moving_that_atom_alone_eV_per_Å2": {"Sn": [25.0, 27.1, 27.1], "Ga in the pure crystal": [18.4, 19.4, 19.4]}}, "PBEsol": {"mean_conductivity_at_300_K_without_free_carriers_W_per_m_K": {"pure": 221, "1e17 per cm³": 221, "1e18 per cm³": 219, "1e19 per cm³": 208, "1e20 per cm³": 149, "1e21 per cm³": 64.0}, "defects_per_cm3_that_lower_it_by": {"a tenth": 1.8e+19, "half": 2.6e+20}, "with_1e20_defects_per_cm3": {"fall_at_300_K_percent": 33, "added_thermal_resistivity_at_300_K_m_K_per_kW": 2.2, "conductivity_at_300_K_with_part_of_the_scattering_W_per_m_K": {"the change of mass alone": 155, "the change of the bonds alone": 192}, "other_conductivities_W_per_m_K": {"across c, at 300 K": {"pure": 220, "with_defects": 148}, "along c, at 300 K": {"pure": 223, "with_defects": 150}, "at 200 K": {"pure": 367, "with_defects": 221}, "at 400 K": {"pure": 157, "with_defects": 114}, "at 600 K": {"pure": 97.0, "with_defects": 77.1}, "with boundaries that limit free paths to 20 nm, at 300 K": {"pure": 20.6, "with_defects": 17.7}, "with boundaries that limit free paths to 100 nm, at 300 K": {"pure": 58.6, "with_defects": 43.2}, "with boundaries that limit free paths to 1000 nm, at 300 K": {"pure": 138, "with_defects": 88.9}}, "below_which_half_of_the_heat_is_carried_by_relaxation_times_at_300_K": {"frequency_THz": {"pure": 3.4}, "free_path_nm": {"pure": 350}}, "mean_scattering_rates_of_phonons_at_300_K_per_ns": {"1 THz": {"by_the_defects": 0.034, "by_their_mass_alone": 0.026, "by_their_bonds_alone": 0.0059, "in_the_pure_crystal": 1.3}, "1.5 THz": {"by_the_defects": 0.21, "by_their_mass_alone": 0.15, "by_their_bonds_alone": 0.036, "in_the_pure_crystal": 2.4}, "2 THz": {"by_the_defects": 0.85, "by_their_mass_alone": 0.55, "by_their_bonds_alone": 0.14, "in_the_pure_crystal": 4.1}, "3 THz": {"by_the_defects": 11, "by_their_mass_alone": 5.6, "by_their_bonds_alone": 0.95, "in_the_pure_crystal": 13}, "4 THz": {"by_the_defects": 64, "by_their_mass_alone": 41, "by_their_bonds_alone": 10, "in_the_pure_crystal": 33}, "6 THz": {"by_the_defects": 21, "by_their_mass_alone": 19, "by_their_bonds_alone": 8.7, "in_the_pure_crystal": 29}}}, "lowest_resonance": {"frequency_THz": 3.9}, "the_guest's_neighbours": [{"to": "3 N", "distance_Å": 2.04, "stretching_constant_eV_per_Å2": 12.4}, {"to": "1 N", "distance_Å": 2.05, "stretching_constant_eV_per_Å2": 11.5}], "Ga's_neighbours_in_the_pure_crystal": [{"to": "4 N", "distance_Å": 1.95, "stretching_constant_eV_per_Å2": 7.9}], "principal_stiffnesses_against_moving_that_atom_alone_eV_per_Å2": {"Sn": [23.3, 25.0, 25.0], "Ga in the pure crystal": [17.7, 18.4, 18.4]}}}, "agreement": "At 300 K, 1e20 of these defects per cm³ lower the mean conductivity by 34% in r²SCAN, 32% in HSE06 and 33% in PBEsol. So the methods agree closely on the added resistivity, whose largest value is 1.07 times the smallest. Beside that of the Ga that it replaces, the guest's mean stiffness is 35% higher in r²SCAN, 39% higher in HSE06 and 34% higher in PBEsol. In every method the change of mass alone scatters more than that of the bonds. The lowest resonance is at 4.1 THz in r²SCAN, 4.2 THz in HSE06 and 3.9 THz in PBEsol.", "structure": {"host": {"cell_in_Å": {"r²SCAN": {"a": 3.189, "c": 5.193}, "HSE06": {"a": 3.184, "c": 5.18}, "PBEsol": {"a": 3.181, "c": 5.182}}, "sites_in_r²SCAN": [["Ga", "2b", 0.3333, 0.6667, 0.0], ["N", "2b", 0.3333, 0.6667, 0.3768]], "starting_structure": "a calculated one from the Materials Project"}, "the_guest's_place_in_r²SCAN_as_fractions_of_the_cell": [0.334, 0.667, 0.998], "nearby_atoms_in_r²SCAN_in_Å_from_the_guest_with_x_along_a_and_y_in_the_plane_of_a_and_b": [["Sn", 0.0, 0.0, 0.0], ["N", 1.67, -0.97, -0.66], ["N", 0.0, 1.93, -0.66], ["N", -1.67, -0.97, -0.66], ["N", 0.0, 0.0, 2.06], ["N", 0.0, 0.0, -3.2], ["Ga", 0.0, 1.87, -2.64], ["Ga", 1.62, -0.94, -2.64], ["Ga", -1.63, 2.8, 0.02], ["Ga", 1.61, -2.81, 0.02], ["Ga", 3.24, 0.01, 0.02], ["Ga", 1.63, 2.8, 0.02], ["Ga", -3.24, 0.01, 0.02], ["Ga", -1.62, -0.94, -2.64], ["Ga", -1.62, -2.81, 0.02], ["Ga", 1.63, -0.94, 2.65], ["Ga", 0.0, 1.88, 2.65], ["Ga", -1.63, -0.94, 2.65]]}, "notes": {"on all the methods": ["These values are for this defect alone, spread at random, with no clusters or precipitates. The higher concentrations may be far more than the crystal can dissolve.", "A charged defect comes with free carriers or with other defects that balance its charge, and their own scattering is left out, as is any heat that carriers conduct. For a shallow dopant, the free carriers can scatter more than the dopant does.", "The charge's pull on the ions is included only within the supercell. In 16 tests in r²SCAN, carrying it on to 11 Å by Coulomb's law typically raised the added resistivity by about 10% (from −4 to +21%), so it's probably a little low here, unless other charges screen that pull. The rates at the lowest frequencies typically rose by half, and at most nearly threefold, while some others fell. In 56 more tests it moved the lowest resonance by over 10% in about a tenth, and at most by a factor of two.", "Spin–orbit coupling is left out.", "In r²SCAN, the added resistivity at 1e20 per cm³ changes by 1.4% without the finest mesh of wavevectors, by relaxation times, and by 3% if the second neighbours' own force constants come from the strain alone.", "The pure crystal's own force constants and scattering rates were calculated once beforehand, in 599 core-hours, which the runs below leave out.", "VASP prints its BRMIX warning once in a charged cell's first, rough run, since that starts from neutral atoms' density. That one is harmless."]}, "run_times": ["r²SCAN relaxation in VASP, 2 runs (72 to 192 atoms): 627 to 3,402 s each on 32 vCPUs (AMD EPYC).", "r²SCAN relaxation in VASP (72 atoms): 189 s on 16 vCPUs (AMD EPYC).", "r²SCAN force constants in VASP, 2 runs (72 atoms): 1,734 to 2,260 s each on 16 vCPUs (AMD EPYC).", "the change in the force constants, and the supercell's stability, 4 runs: 2 to 3 s each on 4 vCPUs (AMD EPYC).", "r²SCAN force constants in VASP, 3 runs (192 atoms): 3,271 to 5,113 s each on 32 vCPUs (AMD EPYC).", "the T-matrix, and the Boltzmann equation in phono3py, 3 runs: 182 to 215 s each on 16 vCPUs (AMD EPYC, Intel Xeon).", "the scattering's phase shifts, for any resonances, 3 runs: 63 to 79 s each on 16 vCPUs (Intel Xeon).", "HSE06 relaxation in VASP (72 atoms): 672 s on 32 vCPUs (AMD EPYC).", "HSE06 force constants in VASP, 3 runs (72 atoms): 1,707 to 4,001 s each on 32 vCPUs (AMD EPYC, Intel Xeon).", "PBEsol relaxation in VASP (72 atoms): 176 s on 16 vCPUs (AMD EPYC).", "PBEsol force constants in VASP (72 atoms): 880 s on 16 vCPUs (Intel Xeon)."]}